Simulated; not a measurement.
{"formula": "Ti2NiAl3", "space_group": "P6_3/mmc", "property": "relaxed structure and formation energy", "method": {"name": "r²SCAN", "program": "dft", "known_error": "On magnetic metals in our tests, it missed measured formation enthalpies by 0.08 eV per atom and volumes by 2% on average. Its competing phases and elements may have used any of our builds. Put on one zero, their energies agreed within 0.13 meV per atom in nine of ten, but about one magnetic run in fifty ended in another state."}, "notes": ["A learned potential took the relaxation's first steps, and DFT finished it. No distortion of lower symmetry was looked for, except any that an order of spins or orbitals brings, so the crystal may be unstable against one.", "The hull is built from a list of measured and predicted phases of these elements, in the same method. Most of those were relaxed by a learned potential and then loosely by DFT, which in a few left the potential's cell as it was.", "In our tests the cohesive energies of 22 transition metals missed by 0.4 eV per atom on average, and a compound carries its elements' errors in proportion.", "The states at the Fermi level are averaged over about 0.1 eV.", "The formation energy is relative to ω-Ti (lower in r²SCAN than its usual form), ferromagnetic fcc Ni and fcc Al.", "Our list of phases has no other structure of this formula, so none was compared.", "The relaxed crystal is itself among the listed phases, one from the Materials Project.", "r²SCAN can give a metal moments that are too large, or that the real one lacks, and can choose the wrong order."], "structure": {"cell": {"a": 5.121, "c": 7.831}, "sites": [["Ti", "4f", "1/3", "2/3", 0.0658], ["Ni", "2a", 0, 0, 0], ["Al", "6h", 0.8325, 0.665, 0.25]], "relaxed_in": "r²SCAN", "before_relaxation": {"source": "a calculated one from the Materials Project", "space_group": "P6_3/mmc", "cell": {"a": 5.123, "c": 7.844}, "sites": [["Ti", "4f", "1/3", "2/3", 0.0665], ["Ni", "2a", 0, 0, 0], ["Al", "6h", 0.8318, 0.6636, 0.25]]}}, "values": {"formation_energy_eV_per_atom": -0.544, "energy_above_hull_meV_per_atom": 0, "cohesive_energy_eV_per_atom": 4.68, "band_gap_eV": 0.0, "states_at_fermi_level_per_eV_per_atom": 0.55, "unenhanced_sommerfeld_coefficient_mJ_per_K2_per_mol_of_atoms": 1.3, "density_g_per_cm3": 4.4, "volume_Å3_per_atom": 14.82, "magnetic_order": "ferromagnetic", "kind_of_order_is_decided_in_this_method": true, "net_moment_μB_per_formula_unit": 2.55, "dimensions_of_bonding": 3, "is_polar": false, "nearest_neighbours_Å": {"Ni–Al": 2.46, "Ti–Al": 2.88}, "neighbours": {"Ti": "9 Al (3 at 2.88 and 6 at 2.94 Å), 4 Ti (1 at 2.88 and 3 at 3.13 Å) and 3 Ni at 3.00 Å", "Ni": "6 Al at 2.46 Å and 6 Ti at 3.00 Å [icosahedron]", "Al": "2 Ni at 2.46 Å, 4 Al (2 at 2.55 and 2 at 2.57 Å) and 6 Ti (2 at 2.88 and 4 at 2.94 Å) [icosahedron]"}, "shortest_distances_of_other_pairs_Å": {"Ni–Ni": 3.92}, "lowest_mixture_of_other_formulas": [{"formula": "Ti6Ni7Al16", "space_group": "Fm-3m", "share_of_atoms": 0.42, "formation_energy_eV_per_atom": -0.604, "structure_is_from": "the Materials Project"}, {"formula": "TiAl", "space_group": "P4/mmm", "share_of_atoms": 0.319, "formation_energy_eV_per_atom": -0.444, "structure_is_from": "the Materials Project"}, {"formula": "Ti4Ni3Al5", "space_group": "Amm2", "share_of_atoms": 0.261, "formation_energy_eV_per_atom": -0.569, "structure_is_from": "our own calculations"}], "energy_above_that_mixture_meV_per_atom": -1}, "run_times": {"relaxation_and_ground_state": ["The learned potential PET-OMat, first guess at the structure, which DFT may not use (12 atoms): 14 s on 4 vCPUs (AMD EPYC).", "r²SCAN single point, 13 runs: from 6 s (12 atoms, 75 k-points, spin-polarised) to 2.1 min (24 atoms, 504 k-points, spin-polarised) on 4 vCPUs, summing to 8.4 min.", "r²SCAN single point (48 atoms, 252 k-points, spin-polarised): 59 s on 16 vCPUs (AMD EPYC).", "r²SCAN relaxation (12 atoms, 320 k-points, spin-polarised, 6 steps): 25 s on 4 vCPUs (Intel Xeon 6975P-C).", "r²SCAN relaxation (24 atoms, 120 k-points, spin-polarised, 5 steps): 4 s on one H100 GPU.", "r²SCAN relaxation (48 atoms, 72 k-points, spin-polarised, 5 steps): 86 s on 16 vCPUs (Intel Xeon).", "r²SCAN single point, 2 runs (12 atoms, 320 k-points, spin-polarised, light settings): 53 to 74 s each on 4 vCPUs (Intel Xeon 6975P-C).", "r²SCAN single point (24 atoms, 256 k-points, spin-polarised, light settings): 46 s on 16 vCPUs (Intel Xeon).", "r²SCAN relaxation (12 atoms, 320 k-points, spin-polarised, 5 steps): 54 s on 16 vCPUs (AMD EPYC).", "r²SCAN single point with band energies (12 atoms, 1,008 k-points, bands at 129 k-points, spin-polarised): 48 s on 4 vCPUs (Intel Xeon 6975P-C).", "Together these used 1.9 vCPU-hours and 4 s of an H100."]}}